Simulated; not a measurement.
{"formula": "LaMgFeAl2", "space_group": "P4/mmm", "property": "optical response and colour of a metal", "method": {"name": "r²SCAN", "program": "dft", "known_error": "In our tests on 21 metals, its reflectance near 633 nm missed the measured one by 4 percentage points in the median, but by 19 to 28 in copper, TiN and AuAl₂, and in an earlier test by 38 in VN."}, "notes": ["The spectrum is that of independent particles, without local fields or spin–orbit coupling. The free electrons' damping isn't calculated, but taken as 0.1 eV. The transitions between bands are smeared by 0.1 eV, and their lifetimes, which would smooth peaks and dips, are left out.", "A reflectance is a flat surface's at normal incidence, and the colour is that of its mirror reflection in daylight. They and ε are means over polarisations. The film is free-standing and has that mean ε, and the sunlight is AM1.5G. The sphere is far smaller than the wavelength, and a value for a range is a mean over photon energy.", "These are the figures of the magnetic order that is given, and can change much with that order. The plasma energy and colour can be far off if the moments are false. r²SCAN misplaces the f levels of La, so the transitions from or to them are unreliable.", "The lowest plasmon is taken as the first energy at which ε₁ rises through zero with an ε₂ under 2, or under 5 if that zero is sharp. The strongest peak of energy loss can lie far higher. Over 8 eV ε₁ often grazes zero, so the plasmon can be many eV wide, and another zero could have counted. Its energy hasn't been tested against measurement.", "The remaining notes are on the crystal's structure and ground state.", "r²SCAN puts the magnetic metals Cr, Fe and Co too low in energy beside many of their compounds, so one that has been made can seem unstable, most of all where that element is among its competing phases.", "r²SCAN can give a metal moments that are too large, or that the real one lacks, and can choose the wrong order."], "values": {"unscreened_plasma_energy_of_free_electrons_eV": 2.51, "least_unscreened_plasma_energy_over_polarisations_eV": 2.43, "polarisation_of_plasmon_and_onset": "none, as they are those of the mean ε", "lowest_plasmon_eV": 13.03, "interband_onset_eV": null, "reflectance_percent": {"450 nm": 46, "550 nm": 49, "633 nm": 45, "650 nm": 45}, "permittivity_at_633_nm": {"ε1": 7.7, "ε2": 16}, "interband_ε2": {"0.5 eV": 18, "0.75 eV": 14, "1 eV": 25, "1.25 eV": 22, "1.5 eV": 18, "2 eV": 17, "3 eV": 15, "5 eV": 9.2}, "colour_CIELAB": {"L*": 75, "a*": -2, "b*": 1, "C*": 2}, "sunlight_absorbed_by_an_opaque_piece_percent": 51, "daylight_through_a_10_nm_film_percent": 25, "width_of_hyperbolic_range_eV": 0.0, "absorption_of_a_small_sphere_in_water_um2_per_um3": {"400 to 700 nm": 14, "700 to 1350 nm": 5.6}, "mean_interband_ε2_from_800_to_2500_nm": 19}, "structure": {"cell": {"a": 4.656, "c": 4.83}, "sites": [["La", "1a", 0, 0, 0], ["Mg", "1c", 0.5, 0.5, 0], ["Fe", "1d", 0.5, 0.5, 0.5], ["Al", "2e", 0, 0.5, 0.5]], "relaxed_in": "r²SCAN", "starting_structure": "a calculated one from the Alexandria database"}, "ground_state": {"method": "r²SCAN", "program": "dft", "energy_above_hull_meV_per_atom": 150, "magnetic_order": "antiferromagnetic"}, "notes_on_the_results": {"notes": ["The free electrons' plasma energy is 2.51 eV (2.4 across c and 2.7 along c). The mean ε₁ first rises through zero at 0.63 eV, but with an ε₂ of 16 that is too damped to count as a plasmon. The lowest zero that is sharp, or has little loss, is the plasmon at 13.03 eV.", "Up to 8 eV, the mean ε₂ of the transitions between bands has a local peak of 27 at 1.1 eV. It is already over 1 at 0.3 eV, the lowest energy that is looked at, so no onset is given. A clear window, in which it stays under 1 just above the plasmon, is looked for only where the plasmon lies under 5 eV.", "At 633 nm, depending on the polarisation, it reflects 44% across c and 49% along c, a contrast of 5 points.", "The absorption of a small sphere of it in water has no strong, clear peak between 0.5 and 5 eV, but rises to 56 μm² per μm³ by 5 eV. The sphere's plasmon needs ε₁ near −3.5 and a small ε₂.", "From 3.01 eV to 3.53 eV, ε₁ is negative for one polarisation and positive for another, and that is the widest of several such stretches. But to count as hyperbolic it has to be larger in size than ε₂ in both, and no such range is 0.05 eV wide. Within that stretch it comes nearest at 3.43 eV, where ε is −1.3 + 14i across c and 1.1 + 12i along c."]}, "run_times": {"this_property": ["r²SCAN single point with independent-particle optics (10 atoms, 432 k-points, 138 bands, k·p interpolation between the k-points, spin-polarised): 1.8 min on 16 vCPUs (Intel Xeon)."]}}